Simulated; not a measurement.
{"formula": "MgZr3Co8", "space_group": "R3m", "property": "magnetic moments under pressure", "method": {"name": "r²SCAN, from cells of slightly less and more volume with the shape and atoms relaxed, at 0 K", "program": "dft", "known_error": "In our tests of r²SCAN on three strongly magnetic metals, the net moment's fall with pressure was within 12% of the measured one in two of them, but three times too small in YFe₂, and in 29 crystals whose d ln m/d ln V was 1 or more, another meta-GGA found no magnetic order in half, and typically differed by a factor of two in the rest."}, "notes": ["The remaining notes are on the crystal's structure and ground state.", "r²SCAN puts the magnetic metals Cr, Fe and Co too low in energy beside many of their compounds, so one that has been made can seem unstable, most of all where that element is among its competing phases.", "r²SCAN can give a metal moments that are too large, or that the real one lacks, and can choose the wrong order."], "values": {"log_moment_slope_with_log_volume": 1.78, "hydrostatic_bulk_modulus_GPa": 152}, "structure": {"cell": {"a": 4.877, "c": 23.941}, "sites": [["Mg", "3a", 0, 0, 0], ["Zr", "3a", 0, 0, 0.1225], ["Zr", "3a", 0, 0, 0.503], ["Zr", "3a", 0, 0, 0.6301], ["Co", "3a", 0, 0, 0.3138], ["Co", "3a", 0, 0, 0.8143], ["Co", "9b", 0.1672, 0.8328, 0.3977], ["Co", "9b", 0.1672, 0.8328, 0.8975]], "relaxed_in": "r²SCAN", "starting_structure": "a calculated one from the Alexandria database"}, "ground_state": {"method": "r²SCAN", "program": "dft", "energy_above_hull_meV_per_atom": 17, "magnetic_order": "ferromagnetic"}, "notes_on_the_results": {"notes": ["With 2% less and more volume (steps of 0.02 in ln V), and the shape and atoms relaxed, in the same magnetic order, the pressure changes by +3.15 and −2.92 GPa, which is a bulk modulus of 152 GPa. Each 1% of volume changes a by 0.33% and c by 0.34%.", "The integral of the spin density's size, which is 1.21 μB per atom, changes by −3.69% when squeezed and by +3.45% when stretched, so d ln m/d ln V is 1.78. The net moment changes by −0.297 and +0.259 μB per formula unit."]}, "run_times": {"this_property": ["r²SCAN relaxation in a fixed cell, 5 runs (12 atoms, 500 k-points, spin-polarised): from 32 s to 69 s (both of those: 3 steps) on 16 vCPUs, summing to 3.8 min."]}}